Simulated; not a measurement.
{"formula": "Ta3CrGa2C2", "space_group": "P3m1", "property": "magnetocrystalline anisotropy and orbital moments", "method": {"name": "r²SCAN with spin–orbit coupling, in the projected form, by second variation, summed by tetrahedra", "program": "dft", "known_error": "On 20 ferromagnetic metals in our tests, given their measured structures and orders, it had the measured easy direction for 16 and the anisotropy constant within a factor of two for 10, but another order can reverse its sign. r²SCAN has no unique form for spins that can tilt. On 60 random magnets with small cells, in the DFT code but with smearing, older PAW data and coarser k-meshes, the spin–orbit part in its multicollinear form, which we trust less, differed from the projected form's by a median of 21%, and had the other sign for 6. In the projected form, second variation came within 10% of self-consistent runs for 56 of the 58 of those that had both."}, "notes": ["With so heavy an element, second variation can be a third off a self-consistent result.", "The anisotropy is for 0 K, and includes the dipolar energy. We haven't tested the orbital moments against measurements.", "An element's sites are numbered as they come in the structure.", "The remaining notes are on the crystal's structure and ground state.", "r²SCAN puts the magnetic metals Cr, Fe and Co too low in energy beside many of their compounds, so one that has been made can seem unstable, most of all where that element is among its competing phases.", "r²SCAN can give a metal moments that are too large, or that the real one lacks, and can choose the wrong order."], "caution": "The crystal's structure or ground state is in some doubt; see the notes after the results.", "structure": {"cell": {"a": 3.077, "c": 13.363}, "sites": [["Ta", "1a", 0, 0, 0], ["Ta", "1a", 0, 0, 0.3252], ["Ta", "1b", "1/3", "2/3", 0.5112], ["Cr", "1b", "1/3", "2/3", 0.8312], ["Ga", "1a", 0, 0, 0.6758], ["Ga", "1b", "1/3", "2/3", 0.1622], ["C", "1c", "2/3", "1/3", 0.4188], ["C", "1c", "2/3", "1/3", 0.9026]], "relaxed_in": "r²SCAN", "starting_structure": "a calculated one from the Open Quantum Materials Database"}, "values": {"anisotropy_constant_MJ_per_m3": -1.96, "anisotropy_energy_meV_per_magnetic_atom": -1.3, "easy_plane_at_right_angles_to": "c", "direction_is_clear_of_the_k_point_error": true, "orbital_moments_μB": {"spins along c": {"Ta1": 0.007, "Ta3": -0.002, "Cr": 0.014, "C2": 0.0}, "spins along a": {"Ta1": -0.014, "Ta3": -0.008, "Cr": 0.02, "C2": -0.003}}}, "ground_state": {"method": "r²SCAN", "program": "dft", "energy_above_hull_meV_per_atom": 65, "magnetic_order": "antiferromagnetic", "kind_of_order_is_decided_in_this_method": false}, "notes_on_the_results": {"notes": ["In the calculated order, spins are parallel out to 12.31 Å, and opposed in all of the Cr–Cr pairs at 13.36 Å and in none at 13.41 Å. The real crystal's pattern can be another.", "Spin–orbit coupling is added to the collinear state by second variation. In r²SCAN the spin moments within atomic spheres are Ta1 ±0.04, Cr ±2.05, C2 ±0.10 μB.", "The spins lie in the plane at right angles to c. Along c they cost 1.34 meV per magnetic atom more, so K = −1.96 MJ/m³, to within about 0.10 from the k-points and how they are summed.", "In meV per magnetic atom, the energy along a less that along c is made of −1.12 from spin–orbit coupling in second variation with smearing, −0.13 from removing the smearing and −0.08 from the dipolar fields between the atoms (without a sample's shape). Half the change in each element's spin–orbit energy is Ta −1.17, Cr +0.06, Ga +0.02, C +0.00. That splits what two elements cause together equally between them, and would add up to the first part if second order were exact.", "Orbital moments are means over a site's atoms, projected on orthogonalised (Löwdin) atomic orbitals, in second variation, and positive where parallel to the atom's spin.", "The dipolar part is summed over the spin density of the run without spin–orbit coupling. It leaves out each atom's field on itself, taking an atom to be all the points that lie nearest to it.", "In its projected form, r²SCAN sees the spin density only along the direction that is being tested, so a tilt of the spins away from that direction has no exchange field.", "The finest k-mesh has 1,800 points. The directions' energies are summed on it by tetrahedra, which have no smearing but converge more slowly with the k-mesh. The density, the spin and orbital moments and the elements' shares have a Gaussian smearing of 0.1 eV. The PAW data and the cutoff, of 528 eV, are the defaults of the DFT code.", "The remaining notes are on the crystal's structure and ground state.", "The magnetic order is undecided, since the lowest states are too close to rank with confidence."]}, "run_times": {"this_property": ["r²SCAN single point (16 atoms, 225 k-points, spin-polarised): 43 s on 8 vCPUs (Intel Xeon).", "NumPy and SciPy, dipolar sum over the spin density: 8 s on 8 vCPUs (Intel Xeon).", "r²SCAN single point with force-theorem magnetic anisotropy, continued from the converged state (16 atoms, 225 k-points, 1,800-point k-mesh for the non-self-consistent bands, spin-polarised): 5.9 min on 8 vCPUs (Intel Xeon).", "Together these used 54 vCPU-minutes."]}}